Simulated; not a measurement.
{"molecule": "HfCp(OH)2", "what": "How (cyclopentadienyl)dihydroxohafnium ionises, takes up an electron and breaks into ions, in the gas", "formula": "C5H7HfO2", "ligands": {"Cp": "cyclopentadienyl", "OH": "hydroxo"}, "about": "Each species is calculated as one molecule in vacuum, in its lowest form found. Molecules are chosen to fill series, and some have never been made.", "series": ["The ions of MCp(OH)2, in the gas", "The ions of Hf(OH)2X, in the gas", "The ions of HfCpX2, in the gas", "The ions of HfCpₙ(OH)2, in the gas", "The ions of HfCp₃₋ₙ(OH)ₙ, in the gas", "The ions of HfCp(OH)ₙ, in the gas", "Ions by the loss of Cp from MCp(OH)2, in the gas", "Ions by the loss of X from Hf(OH)2X, in the gas", "Ions by the loss of Cp from HfCpX2, in the gas", "Ions by the loss of Cp from HfCp(OH)ₙ, in the gas", "Ions by the loss of OH from MCp(OH)2, in the gas", "Ions by the loss of OH from Hf(OH)2X, in the gas", "Ions by the loss of X from HfCpX2, in the gas", "Ions by the loss of OH from HfCpₙ(OH)2, in the gas", "Ions by the loss of OH from HfCp₃₋ₙ(OH)ₙ, in the gas", "Ions by the loss of OH from HfCp(OH)ₙ, in the gas"], "method": {"program": "PySCF 2.15.1, with density fitting. Our own code converges most of its orbitals, by direct minimisation, moves the atoms, and does some of its sums in a faster order.", "structures": "Relaxed in ωB97X-D3(BJ) and def2-TZVP (def2-SVP on C and H past 12 atoms), with core potentials beyond Kr, and with diffuse s and p functions for an anion. Differences of its forces gave the harmonic vibrations. Hirshfeld's charges and spins rest on spherical, spin-restricted Hartree–Fock atoms in their ground configurations, with fractional fillings.", "search": "A neutral's shapes, conformers and spins were searched with the learned potential OrbMol-v2, and then with DFT. Each ion was relaxed in its likely spins, first in def2-SVP, from the neutral's structure, from forms that the potential proposed and, with up to 8 atoms, from stretched and bent ones. It's the lowest form that any start reached, even if its bonds changed. Other isomers weren't searched for, and may lie lower.", "energies": "Differences of single points on those structures, with all electrons and scalar relativity (X2C), in x2c-TZVPPall with diffuse s, p and d functions (on H, x2c-TZVPall with a diffuse s). Each electronic state is the lowest found in ωB97X-D3(BJ), and the other methods start from it. Open shells are unrestricted, and so is a singlet where that was found to lower it. The main method is ωB97M-V, whose VV10 term is added after convergence, and B2GP-PLYP is a double hybrid. Each species has the spin that is lowest in ωB97M-V, unless all three other functionals put another lower. PBE0, and r²SCAN more so, tend to spread a hole or an extra electron too widely, which makes such ions too stable. An anion counts only if it holds its electron, in ωB97M-V and at its own structure, since the energy of one that doesn't depends on the basis.", "CCSD(T)": "On BHandHLYP's determinant of the same state, in x2c-QZVPPall with diffuse s to f functions (on H, x2c-TZVPPall with diffuse s and p). The empty orbitals are cut to the natural ones with fillings over about 10⁻⁴, and MP2 adds the rest. The valence is correlated, with the outer core of groups 1 to 12 and the filled d shell of groups 13 and 14. It isn't extrapolated to a complete basis.", "shared_terms": "Every method's value includes the same spin–orbit shift, from two-component X2C with Boettger's screening, in a split-valence basis, with 30% exact and 70% non-collinear Slater exchange, whose spin part is scaled where a transition metal's spin would otherwise change. In tests that scaling itself lowered a state by up to 0.14 eV (2% of an ionisation energy), and which states had it isn't recorded. The shift can also miss much of a degenerate level's lowering, which matters most in small radicals of heavy metals. Adiabatic values and thresholds are for 0 K, with the same unscaled zero-point energies. Vertical ones have none. An affinity is positive where the anion lies below the neutral.", "neutrals_whose_search_was_refined_in_PBE0-D3(BJ)_in_dft": ["HfCp(OH)2", "Hf(OH)2", "Cp", "OH"]}, "checks_against_measurements": ["On 24 measured vertical ionisation energies of transition metals' compounds (d⁰ and d¹⁰ halides and oxides, metallocenes and two carbonyls), ωB97M-V is off by a mean of 0.22 eV (2.3%), which passes the limit of 5% that was set beforehand, as do its trends. It had no case like this one, so this counts as unchecked.", "On 23 measured adiabatic ionisation energies of transition metals' compounds (small oxides, carbonyls, Cp compounds and three monofluorides), ωB97M-V is off by a mean of 0.22 eV (2.9%), which passes the limit of 5% that was set beforehand, as do its trends. It had no case like this one, so this counts as unchecked.", "On 36 measured adiabatic electron affinities of transition metals' compounds (mostly oxides and carbonyls, with only two halides), ωB97M-V is off by a mean of 0.20 eV (9.8%), which passes the limit of 12% that was set beforehand, as do its trends. It had no case like this one, so this counts as unchecked.", "On 14 measured vertical detachment energies (two thirds of them of metal halides' closed-shell anions), ωB97M-V is off by a mean of 0.13 eV (2.7%), but that is too few to judge. It gave no value for 1 more. Its mean signed error is -2.0%, and its largest is 0.22 eV. Its differences between related molecules are 17% off, and 5 of the 5 that are clearly not zero have the right sign. The other methods' mean errors are PBE0-D3(BJ) 11.1% on 14, r²SCAN-D4 15.0% on 14, B2GP-PLYP-D3(BJ) 5.4% on 14, CCSD(T) 1.2% on 14.", "On 16 measured thresholds of dissociative ionisation (of halomethanes, three hydrides and three carbonyls), ωB97M-V is off by a mean of 0.25 eV (2.1%), which passes the limit of 3% that was set beforehand, as do its trends. It had no case like this one, so this counts as unchecked.", "Vertical affinities and the other thresholds have no check of their own."], "check_of_the_search": "120 of these molecules, of up to 25 atoms, were drawn at random and calculated again from other starts, with twice the search. Of 63 main-group ones, 59 kept their ionisation energies and adiabatic affinity within 0.05 eV (about 0.5% of an ionisation energy), and in 1 a value changed by over 0.2 eV or only one search found the ion. Of 57 with a transition metal, 54 kept their ionisation energies and adiabatic affinity within 0.05 eV (about 0.5% of an ionisation energy), and in none a value changed by over 0.2 eV or only one search found the ion.", "check_in_a_second_code": "Psi4 1.11 repeated ωB97M-V's single points for 56 small molecules drawn at random, from its own first guess and with no search for the electronic state. Of 99 adiabatic ionisation energies and affinities, 88 agree within 0.02 eV (about 0.2% of an ionisation energy, or 1% of an affinity), and 9 differ by over 0.1 eV. In 8 of those Psi4's total energies are the higher, as they would be if it stopped in a higher state. The median difference is 0.3 meV. ", "doubts": ["Some of these results are doubtful; see the notes after them."], "ionisation": {"vertical_ionisation_energy": {"eV": {"ωB97M-V": 5.9, "PBE0-D3(BJ)": 5.96, "r²SCAN-D4": 6.05, "B2GP-PLYP-D3(BJ)": 5.9, "CCSD(T)": 5.94}, "agreement": "They agree on its sign, and span 0.15 eV (3% of ωB97M-V's).", "of_which_eV": {"spin–orbit": 0.01}}, "adiabatic_ionisation_energy": {"eV": {"ωB97M-V": 5.81, "PBE0-D3(BJ)": 5.86, "r²SCAN-D4": 5.95, "B2GP-PLYP-D3(BJ)": 5.84, "CCSD(T)": 5.89}, "agreement": "They agree on its sign, and span 0.14 eV (2% of ωB97M-V's).", "of_which_eV": {"zero-point": 0.05, "spin–orbit": -0.01}}, "the_ion's_relaxation_from_the_neutral's_structure_in_ωB97M-V_eV": -0.12, "the_orbital_that_is_emptied_in_ωB97M-V": {"percent_on": {"Hf 5d": 62, "Hf 6s": 28, "C 2p": 5, "beyond the free atoms' filled and partly filled shells": 5}, "rms_radius_Å": 1.7, "without_that_electron_it_is_a": "singlet"}}, "attachment": {"adiabatic_electron_affinity": {"eV": {"ωB97M-V": 0.06, "PBE0-D3(BJ)": 0.08, "r²SCAN-D4": 0.06, "B2GP-PLYP-D3(BJ)": 0.17, "CCSD(T)": 0.25}, "agreement": "They agree on its sign, and span 0.19 eV (317% of ωB97M-V's).", "of_which_eV": {"zero-point": 0.07, "spin–orbit": -0.02}}, "anion's_vertical_detachment_energy": {"eV": {"ωB97M-V": 0.61, "PBE0-D3(BJ)": 0.58, "r²SCAN-D4": 0.55, "B2GP-PLYP-D3(BJ)": 0.69, "CCSD(T)": 0.76}, "agreement": "They agree on its sign, and span 0.21 eV (34% of ωB97M-V's).", "of_which_eV": {"spin–orbit": 0.01}}, "the_extra_electron's_orbital_in_the_relaxed_anion_in_ωB97M-V": {"percent_on": {"Hf 5d": 45, "Hf 6s": 36, "H 1s": 5, "C 2p": 4, "beyond the free atoms' filled and partly filled shells": 9}, "rms_radius_Å": 2.3, "without_that_electron_it_is_a": "doublet"}, "notes": ["At the neutral's structure, HfCp(OH)2⁻ isn't bound in these calculations, so no vertical affinity is given."]}, "breaking": {"a_threshold_is": "The least energy that an electron has to bring, for two parts at rest in their lowest forms. An ion can appear later than that, since no barrier or rate of breaking is calculated, and attachment happens only at the molecule's resonances, which aren't calculated either. A negative threshold means that the step gives out energy. To break a bond into neutrals or an ion pair, an electron usually has to excite the molecule first, which can take several eV more than the energy given. Only the breaks that are listed were calculated, and another, such as one within a ligand or the loss of H2 or HX, may need less.", "breaks": [{"parts": [{"species": "Hf(OH)2", "name": "dihydroxohafnium", "spins": {"Hf(OH)2": "singlet", "Hf(OH)2⁺": "doublet", "Hf(OH)2⁻": "doublet"}, "in_ωB97M-V_eV": {"adiabatic ionisation energy": 6.66, "adiabatic electron affinity": 0.1}}, {"species": "Cp", "name": "cyclopentadienyl radical", "spins": {"Cp": "doublet", "Cp⁺": "triplet", "Cp⁻": "singlet"}, "in_ωB97M-V_eV": {"adiabatic ionisation energy": 8.32, "adiabatic electron affinity": 1.78}}], "thresholds": [{"bond dissociation energy at 0 K": "HfCp(OH)2 → Hf(OH)2 + Cp", "eV": {"ωB97M-V": 4.14, "PBE0-D3(BJ)": 4.32, "r²SCAN-D4": 4.57, "B2GP-PLYP-D3(BJ)": 4.33, "CCSD(T)": 4.12}, "agreement": "They agree on its sign, and span 0.45 eV (11% of ωB97M-V's).", "of_which_eV": {"zero-point": -0.14, "spin–orbit": 0.06}}, {"dissociative ionisation": "e⁻ + HfCp(OH)2 → Hf(OH)2⁺ + Cp + 2 e⁻", "eV": {"ωB97M-V": 10.81, "PBE0-D3(BJ)": 10.69, "r²SCAN-D4": 10.68, "B2GP-PLYP-D3(BJ)": 10.87, "CCSD(T)": 10.85}, "agreement": "They agree on its sign, and span 0.19 eV (2% of ωB97M-V's).", "of_which_eV": {"zero-point": -0.13, "spin–orbit": 0.02}, "dissociation_energy_of_HfCp(OH)2⁺_into_these_in_ωB97M-V_eV": 5.0}, {"dissociative ionisation": "e⁻ + HfCp(OH)2 → Hf(OH)2 + Cp⁺ + 2 e⁻", "eV": {"ωB97M-V": 12.46, "PBE0-D3(BJ)": 12.56, "r²SCAN-D4": 12.77, "B2GP-PLYP-D3(BJ)": 12.51, "CCSD(T)": 12.51}, "agreement": "They agree on its sign, and span 0.31 eV (2% of ωB97M-V's).", "of_which_eV": {"zero-point": -0.06, "spin–orbit": 0.06}, "dissociation_energy_of_HfCp(OH)2⁺_into_these_in_ωB97M-V_eV": 6.65}, {"dissociative attachment": "e⁻ + HfCp(OH)2 → Hf(OH)2⁻ + Cp", "eV": {"ωB97M-V": 4.04, "PBE0-D3(BJ)": 4.06, "r²SCAN-D4": 4.09, "B2GP-PLYP-D3(BJ)": 4.18, "CCSD(T)": 3.97}, "agreement": "They agree on its sign, and span 0.21 eV (5% of ωB97M-V's).", "of_which_eV": {"zero-point": -0.21, "spin–orbit": -0.02}, "dissociation_energy_of_HfCp(OH)2⁻_into_these_in_ωB97M-V_eV": 4.1}, {"dissociative attachment": "e⁻ + HfCp(OH)2 → Hf(OH)2 + Cp⁻", "eV": {"ωB97M-V": 2.36, "PBE0-D3(BJ)": 2.58, "r²SCAN-D4": 2.89, "B2GP-PLYP-D3(BJ)": 2.49, "CCSD(T)": 2.31}, "agreement": "They agree on its sign, and span 0.58 eV (25% of ωB97M-V's).", "of_which_eV": {"zero-point": -0.14, "spin–orbit": 0.06}, "dissociation_energy_of_HfCp(OH)2⁻_into_these_in_ωB97M-V_eV": 2.42}, {"ion pair": "e⁻ + HfCp(OH)2 → Hf(OH)2⁺ + Cp⁻ + e⁻", "eV": {"ωB97M-V": 9.02, "PBE0-D3(BJ)": 8.96, "r²SCAN-D4": 8.99, "B2GP-PLYP-D3(BJ)": 9.04, "CCSD(T)": 9.04}, "agreement": "They agree on its sign, and span 0.08 eV (1% of ωB97M-V's).", "of_which_eV": {"zero-point": -0.12, "spin–orbit": 0.02}}]}, {"parts": [{"species": "HfCp(OH)", "name": "(cyclopentadienyl)(hydroxo)hafnium", "spins": {"HfCp(OH)": "singlet", "HfCp(OH)⁺": "doublet", "HfCp(OH)⁻": "doublet"}, "in_ωB97M-V_eV": {"adiabatic ionisation energy": 6.1, "adiabatic electron affinity": 0.19}}, {"species": "OH", "name": "hydroxyl radical", "spins": {"OH": "doublet", "OH⁺": "triplet", "OH⁻": "singlet"}, "in_ωB97M-V_eV": {"adiabatic ionisation energy": 12.98, "adiabatic electron affinity": 1.7}}], "thresholds": [{"bond dissociation energy at 0 K": "HfCp(OH)2 → HfCp(OH) + OH", "eV": {"ωB97M-V": 5.44, "PBE0-D3(BJ)": 5.45, "r²SCAN-D4": 5.6, "B2GP-PLYP-D3(BJ)": 5.58, "CCSD(T)": 5.52}, "agreement": "They agree on its sign, and span 0.16 eV (3% of ωB97M-V's).", "of_which_eV": {"zero-point": -0.11, "spin–orbit": -0.04}}, {"dissociative ionisation": "e⁻ + HfCp(OH)2 → HfCp(OH)⁺ + OH + 2 e⁻", "eV": {"ωB97M-V": 11.54, "PBE0-D3(BJ)": 11.39, "r²SCAN-D4": 11.54, "B2GP-PLYP-D3(BJ)": 11.57, "CCSD(T)": 11.63}, "agreement": "They agree on its sign, and span 0.24 eV (2% of ωB97M-V's).", "of_which_eV": {"zero-point": -0.07, "spin–orbit": 0.01}, "dissociation_energy_of_HfCp(OH)2⁺_into_these_in_ωB97M-V_eV": 5.73}, {"dissociative ionisation": "e⁻ + HfCp(OH)2 → HfCp(OH) + OH⁺ + 2 e⁻", "eV": {"ωB97M-V": 18.42, "PBE0-D3(BJ)": 18.4, "r²SCAN-D4": 18.59, "B2GP-PLYP-D3(BJ)": 18.51, "CCSD(T)": 18.45}, "agreement": "They agree on its sign, and span 0.19 eV (1% of ωB97M-V's).", "of_which_eV": {"zero-point": -0.15, "spin–orbit": -0.04}, "dissociation_energy_of_HfCp(OH)2⁺_into_these_in_ωB97M-V_eV": 12.61}, {"dissociative attachment": "e⁻ + HfCp(OH)2 → HfCp(OH)⁻ + OH", "eV": {"ωB97M-V": 5.25, "PBE0-D3(BJ)": 5.18, "r²SCAN-D4": 5.28, "B2GP-PLYP-D3(BJ)": 5.35, "CCSD(T)": 5.14}, "agreement": "They agree on its sign, and span 0.21 eV (4% of ωB97M-V's).", "of_which_eV": {"zero-point": -0.18, "spin–orbit": 0.0}, "dissociation_energy_of_HfCp(OH)2⁻_into_these_in_ωB97M-V_eV": 5.31}, {"dissociative attachment": "e⁻ + HfCp(OH)2 → HfCp(OH) + OH⁻", "eV": {"ωB97M-V": 3.74, "PBE0-D3(BJ)": 3.87, "r²SCAN-D4": 3.98, "B2GP-PLYP-D3(BJ)": 3.85, "CCSD(T)": 3.74}, "agreement": "They agree on its sign, and span 0.24 eV (6% of ωB97M-V's).", "of_which_eV": {"zero-point": -0.11, "spin–orbit": -0.04}, "dissociation_energy_of_HfCp(OH)2⁻_into_these_in_ωB97M-V_eV": 3.79}, {"ion pair": "e⁻ + HfCp(OH)2 → HfCp(OH)⁺ + OH⁻ + e⁻", "eV": {"ωB97M-V": 9.84, "PBE0-D3(BJ)": 9.81, "r²SCAN-D4": 9.93, "B2GP-PLYP-D3(BJ)": 9.84, "CCSD(T)": 9.85}, "agreement": "They agree on its sign, and span 0.12 eV (1% of ωB97M-V's).", "of_which_eV": {"zero-point": -0.07, "spin–orbit": 0.01}}]}], "notes": ["In ωB97M-V the lowest dissociative ionisation here is e⁻ + HfCp(OH)2 → Hf(OH)2⁺ + Cp + 2 e⁻, at 10.81 eV. It's the lowest in the other methods too.", "In ωB97M-V the lowest dissociative attachment here is e⁻ + HfCp(OH)2 → Hf(OH)2 + Cp⁻, at 2.36 eV. It's the lowest in the other methods too."]}, "structures": [{"species": "HfCp(OH)2", "spin": "doublet", "⟨S²⟩_in_ωB97M-V": 0.75, "in_ωB97X-D3(BJ)": {"parts": [{"part": "Hf", "count": 1, "Hirshfeld_charge_e": 0.53, "Hirshfeld_spin": 0.84}, {"part": "Cp", "count": 1, "distances_Å": {"Hf–C": [2.471, 2.492, 2.507, 2.515, 2.528]}, "Hirshfeld_charge_e": -0.08, "Hirshfeld_spin": 0.13}, {"part": "OH", "count": 2, "distances_Å": {"Hf–O": 1.934}, "Hirshfeld_charge_e": -0.23, "Hirshfeld_spin": 0.01}], "angles_degrees": {"Cp–Hf–O": [122, 124], "O–Hf–O": [114]}, "zero_point_energy_eV": 2.974, "atoms_Å": "Hf 0.000 0.000 0.000; C -1.792 0.653 -1.640; C -2.319 0.790 -0.322; C -2.426 -0.519 0.230; C -1.921 -1.444 -0.716; C -1.536 -0.714 -1.876; H -1.578 1.472 -2.328; H -2.658 1.716 0.142; H -2.789 -0.762 1.229; H -1.859 -2.526 -0.592; H -1.105 -1.141 -2.783; O 0.481 -0.548 1.792; H 0.670 -0.833 2.681; O 1.463 0.798 -0.985; H 2.116 1.201 -1.550"}}, {"species": "HfCp(OH)2⁺", "spin": "singlet", "spins_relaxed": ["singlet", "triplet"], "starts_relaxed": {"by the learned potential": 60, "by DFT": 4}, "in_ωB97X-D3(BJ)": {"parts": [{"part": "Hf", "count": 1, "Hirshfeld_charge_e": 1.02}, {"part": "Cp", "count": 1, "distances_Å": {"Hf–C": [2.445, 2.447, 2.465, 2.466, 2.474]}, "Hirshfeld_charge_e": 0.24}, {"part": "OH", "count": 2, "distances_Å": {"Hf–O": 1.892}, "Hirshfeld_charge_e": -0.13}], "angles_degrees": {"Cp–Hf–O": [123], "O–Hf–O": [114]}, "zero_point_energy_eV": 3.027, "atoms_Å": "Hf 0.000 0.000 0.000; C -0.563 -1.931 1.426; C -0.471 -2.419 0.103; C 0.883 -2.258 -0.333; C 1.631 -1.707 0.740; C 0.733 -1.466 1.815; H -1.466 -1.904 2.039; H -1.289 -2.842 -0.483; H 1.283 -2.558 -1.304; H 2.696 -1.471 0.727; H 1.000 -1.054 2.791; O 1.330 1.285 -0.400; H 2.034 1.910 -0.586; O -1.765 0.616 -0.298; H -2.675 0.890 -0.429"}}, {"species": "HfCp(OH)2⁻", "spin": "singlet", "spins_relaxed": ["singlet", "triplet"], "starts_relaxed": {"by the learned potential": 60, "by DFT": 6}, "in_ωB97X-D3(BJ)": {"parts": [{"part": "Hf", "count": 1, "Hirshfeld_charge_e": 0.14}, {"part": "Cp", "count": 1, "distances_Å": {"Hf–C": [2.495, 2.538, 2.585, 2.59, 2.625]}, "Hirshfeld_charge_e": -0.43}, {"part": "OH", "count": 2, "distances_Å": {"Hf–O": 1.993}, "Hirshfeld_charge_e": -0.35}], "angles_degrees": {"Cp–Hf–O": [120, 124], "O–Hf–O": [113]}, "zero_point_energy_eV": 2.907, "atoms_Å": "Hf 0.000 0.000 0.000; C -1.882 0.444 -1.722; C -2.373 0.659 -0.400; C -2.451 -0.619 0.231; C -1.929 -1.589 -0.660; C -1.591 -0.925 -1.871; H -1.670 1.225 -2.454; H -2.730 1.604 0.008; H -2.761 -0.800 1.261; H -1.818 -2.655 -0.467; H -1.134 -1.394 -2.743; O 0.394 -0.056 1.953; H 0.879 -0.885 2.120; O 1.368 1.018 -1.040; H 2.017 0.369 -1.369"}}], "notes_on_the_results": {"doubts": ["In ωB97M-V, HfCp(OH) is a mixture of spins (⟨S²⟩ is 0.31, against 0.00 for a pure singlet), and no energy is corrected for that.", "In the reference determinant of B2GP-PLYP-D3(BJ), HfCp(OH)⁻ is a mixture of spins (⟨S²⟩ is 1.05, against 0.75 for a pure doublet), which makes B2GP-PLYP-D3(BJ) less sure."]}, "run_times": ["ωB97X-D3(BJ) relaxations of a neutral species, with its vibrations, and its single points in four functionals and with spin–orbit coupling, and its ions at that structure, its Hartree–Fock orbitals and its dipole in small fields, in PySCF, 2 runs (13 to 15 atoms): 1,027 to 1,466 s each on 8 vCPUs (AMD EPYC).", "CCSD(T) in a quadruple-zeta basis, in PySCF, 5 runs (15 atoms): 498 to 6,981 s each on 32 vCPUs (AMD EPYC).", "search over the ions' shapes, conformers and spins, with the learned potential OrbMol-v2, 4 runs (5 to 15 atoms): 28 to 168 s each on 4 vCPUs (AMD EPYC).", "ωB97X-D3(BJ) relaxations of a cation, with its vibrations, and its single points in four functionals and with spin–orbit coupling, in PySCF, 2 runs (13 to 15 atoms): 729 to 739 s each on 8 vCPUs (AMD EPYC, Intel Xeon).", "ωB97X-D3(BJ) relaxations of an anion, with its vibrations, and its single points in four functionals and with spin–orbit coupling, in PySCF, 2 runs (13 to 15 atoms): 1,420 to 2,019 s each on 8 vCPUs (AMD EPYC).", "ωB97X-D3(BJ) relaxations of a neutral species, with its vibrations, and its single points in four functionals and with spin–orbit coupling, and its ions at that structure, its Hartree–Fock orbitals and its dipole in small fields, in PySCF, 3 runs (2 to 10 atoms): 21 to 519 s each on 4 vCPUs (AMD EPYC, Intel Xeon).", "CCSD(T) in a quadruple-zeta basis, in PySCF, 6 runs (5 to 10 atoms): 121 to 487 s each on 8 vCPUs (AMD EPYC, Intel Xeon).", "ωB97X-D3(BJ) relaxations of a cation, with its vibrations, and its single points in four functionals and with spin–orbit coupling, in PySCF, 3 runs (2 to 10 atoms): 16 to 537 s each on 4 vCPUs (AMD EPYC).", "ωB97X-D3(BJ) relaxations of an anion, with its vibrations, and its single points in four functionals and with spin–orbit coupling, in PySCF, 3 runs (2 to 10 atoms): 16 to 473 s each on 4 vCPUs (AMD EPYC).", "search over shapes, conformers and spins, with the learned potential OrbMol-v2 (13 atoms): 43 s on 4 vCPUs (Intel Xeon).", "CCSD(T) in a quadruple-zeta basis, in PySCF, 6 runs (13 atoms): 4,090 to 6,716 s each on 16 vCPUs (AMD EPYC, Intel Xeon).", "CCSD(T) in a quadruple-zeta basis, in PySCF, 3 runs (2 atoms): 8 s each on 4 vCPUs (AMD EPYC)."]}